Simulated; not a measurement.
{"formula": "Ti2NbTe", "space_group": "P4/mmm", "property": "optical response and colour of a metal", "method": {"name": "r²SCAN", "program": "dft", "known_error": "In our tests on 21 metals, its reflectance near 633 nm missed the measured one by 4 percentage points in the median, but by 19 to 28 in copper, TiN and AuAl₂, and in an earlier test by 38 in VN."}, "notes": ["The spectrum is that of independent particles, without local fields or spin–orbit coupling. The free electrons' damping isn't calculated, but taken as 0.1 eV. The transitions between bands are smeared by 0.1 eV, and their lifetimes, which would smooth peaks and dips, are left out.", "A reflectance is a flat surface's at normal incidence, and the colour is that of its mirror reflection in daylight. They and ε are means over polarisations. The film is free-standing and has that mean ε, and the sunlight is AM1.5G. The sphere is far smaller than the wavelength, and a value for a range is a mean over photon energy. The dip is the lowest clear local minimum from 390 to 750 nm, and its place is only rough.", "The lowest plasmon is taken as the first energy at which ε₁ rises through zero with an ε₂ under 2, or under 5 if that zero is sharp. The strongest peak of energy loss can lie far higher. Over 8 eV ε₁ often grazes zero, so the plasmon can be many eV wide, and another zero could have counted. Its energy hasn't been tested against measurement."], "structure": {"cell": {"a": 3.52, "c": 5.895}, "sites": [["Ti", "2g", 0, 0, 0.2415], ["Nb", "1c", 0.5, 0.5, 0], ["Te", "1d", 0.5, 0.5, 0.5]], "relaxed_in": "r²SCAN", "starting_structure": "a calculated one from the Alexandria database"}, "values": {"unscreened_plasma_energy_of_free_electrons_eV": 3.69, "least_unscreened_plasma_energy_over_polarisations_eV": 2.96, "polarisation_of_plasmon_and_onset": "along c", "lowest_plasmon_eV": 19.42, "interband_onset_eV": null, "reflectance_percent": {"450 nm": 48, "550 nm": 53, "633 nm": 51, "650 nm": 53}, "permittivity_at_633_nm": {"ε1": 1.9, "ε2": 19}, "dip_in_reflectance": {"wavelength_nm": 470, "reflectance_percent": 48}, "interband_ε2": {"0.5 eV": 34, "0.75 eV": 41, "1 eV": 42, "1.25 eV": 41, "1.5 eV": 31, "2 eV": 19, "3 eV": 17, "5 eV": 8.9}, "colour_CIELAB": {"L*": 77, "a*": -3, "b*": 4, "C*": 5}, "sunlight_absorbed_by_an_opaque_piece_percent": 43, "daylight_through_a_10_nm_film_percent": 22, "width_of_hyperbolic_range_eV": 0.0, "absorption_of_a_small_sphere_in_water_um2_per_um3": {"400 to 700 nm": 13, "700 to 1350 nm": 4.1}, "mean_interband_ε2_from_800_to_2500_nm": 39}, "ground_state": {"method": "r²SCAN", "program": "dft", "energy_above_hull_meV_per_atom": 65, "magnetic_order": "none"}, "notes_on_the_results": {"notes": ["The free electrons' plasma energy is 3.69 eV (3.0 across c and 4.8 along c). The plasmon is given for light polarised along c, where the crystal conducts best. That polarisation's ε₁ first rises through zero at 0.87 eV, but with an ε₂ of 49 that is too damped to count as a plasmon. The lowest zero that is sharp, or has little loss, is the plasmon at 19.42 eV.", "Up to 8 eV, the mean ε₂ of the transitions between bands has a local peak of 44 at 1.1 eV. For light polarised along c, the ε₂ of the transitions between bands is already over 1 at 0.3 eV, the lowest energy that is looked at, so no onset is given. A clear window, in which it stays under 1 just above the plasmon, is looked for only where the plasmon lies under 5 eV.", "At 633 nm, by axis, ε is 3.5 + 18i across c and −1.2 + 21i along c. Depending on the polarisation, it reflects 49% across c and 55% along c, a contrast of 6 points.", "The absorption of a small sphere of it in water has no strong, clear peak between 0.5 and 5 eV, but rises to 58 μm² per μm³ by 5 eV. The sphere's plasmon needs ε₁ near −3.5 and a small ε₂.", "From 1.87 eV to 2.65 eV, ε₁ is negative for one polarisation and positive for another, and that is the widest of several such stretches. But to count as hyperbolic it has to be larger in size than ε₂ in both, and no such range is 0.05 eV wide. Within that stretch it comes nearest at 2.49 eV, where ε is 2.3 + 17i across c and −2.1 + 17i along c."]}, "run_times": {"this_property": ["r²SCAN single point with independent-particle optics (4 atoms, 810 k-points, 405-point k-mesh for the optics, 65 bands, k·p interpolation between the k-points): 29 s on 4 vCPUs (AMD EPYC)."]}}